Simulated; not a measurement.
{"formula": "Zr4C2S", "space_group": "R-3m", "property": "relaxed structure and formation energy", "method": {"name": "r²SCAN", "program": "dft", "known_error": "On alloys and other crystals with few anions or none in our tests, it missed measured formation enthalpies by 0.05 eV per atom and volumes by 1.5% on average. Its competing phases and elements may have used any of our builds. Put on one zero, their energies agreed within 0.13 meV per atom in nine of ten, but about one magnetic run in fifty ended in another state."}, "notes": ["A learned potential took the relaxation's first steps, and DFT finished it. No distortion of lower symmetry was looked for, except any that an order of spins or orbitals brings, so the crystal may be unstable against one.", "The hull is built from a list of measured and predicted phases of these elements, in the same method. Most of those were relaxed by a learned potential and then loosely by DFT, which in a few left the potential's cell as it was.", "In our tests the cohesive energies of 22 transition metals missed by 0.4 eV per atom on average, and a compound carries its elements' errors in proportion.", "The states at the Fermi level are averaged over about 0.1 eV.", "A label such as Zr1 counts that element's sites, in the structure's order.", "Our list of phases has no other structure of this formula, so none was compared."], "caution": "Some of these results are doubtful; see the notes after them.", "values": {"formation_energy_eV_per_atom": -1.163, "energy_above_hull_meV_per_atom": 42, "cohesive_energy_eV_per_atom": 7.01, "band_gap_eV": 0.0, "states_at_fermi_level_per_eV_per_atom": 0.37, "unenhanced_sommerfeld_coefficient_mJ_per_K2_per_mol_of_atoms": 0.86, "density_g_per_cm3": 6.1, "volume_Å3_per_atom": 16.36, "magnetic_order": "ferromagnetic", "kind_of_order_is_decided_in_this_method": false, "net_moment_μB_per_formula_unit": 0.28, "dimensions_of_bonding": 3, "is_polar": false, "nearest_neighbours_Å": {"Zr–C": 2.3, "Zr–S": 2.69}, "neighbours": {"Zr1": "3 C at 2.34 Å and 12 Zr (3 at 3.16, 6 at 3.40 and 3 at 3.43 Å)", "Zr2": "3 C at 2.30 Å, 3 S at 2.69 Å and 9 Zr (3 at 3.16 and 6 at 3.40 Å) [ZrC₃S₃ octahedron, angles 78 to 95°]", "C": "6 Zr (3 at 2.30 and 3 at 2.34 Å)", "S": "6 Zr at 2.69 Å"}, "lowest_mixture_of_other_formulas": [{"formula": "Zr2CS", "space_group": "P6_3/mmc", "share_of_atoms": 0.571, "formation_energy_eV_per_atom": -1.552, "structure_is_from": "the Materials Project"}, {"formula": "Zr2C", "space_group": "Fd-3m", "share_of_atoms": 0.429, "formation_energy_eV_per_atom": -0.741, "structure_is_by_analogy": true}], "energy_above_that_mixture_meV_per_atom": 42}, "structure": {"cell": {"a": 3.397, "c": 34.382}, "sites": [["Zr", "6c", 0, 0, 0.1257], ["Zr", "6c", 0, 0, 0.2798], ["C", "6c", 0, 0, 0.4217], ["S", "3a", 0, 0, 0]], "relaxed_in": "r²SCAN", "before_relaxation": {"source": "a calculated one from the Alexandria database", "space_group": "R-3m", "cell": {"a": 3.399, "c": 34.511}, "sites": [["Zr", "6c", 0, 0, 0.1259], ["Zr", "6c", 0, 0, 0.28], ["C", "6c", 0, 0, 0.4221], ["S", "3a", 0, 0, 0]]}}, "notes_on_the_results": {"notes": ["Through its 3 C, Zr1 shares edges with 3 Zr, and corners with 9 Zr (Zr–C–Zr 93 to 178°). Through its 3 C and 3 S, Zr2 shares edges with 12 Zr, and corners with 6 Zr (Zr–C/S–Zr 178 to 180°).", "The formation energy is relative to ω-Zr (lower in r²SCAN than its usual form), graphite and orthorhombic S₈.", "The magnetic order is undecided, since a rougher run with opposed spins, which are slight within the atomic spheres, ended near or below parallel spins and wasn't followed up. DFT often gives a metal weak moments that the real one lacks, so this one's may not be real."]}, "run_times": {"relaxation_and_ground_state": ["The learned potential PET-MAD, first guess at the structure, which DFT may not use (7 atoms): 15 s on 4 vCPUs (AMD EPYC).", "r²SCAN single point, 10 runs: from 6 s (7 atoms, 289 k-points, light settings) to 17 s (14 atoms, 169 k-points, spin-polarised, light settings) on 4 vCPUs (AMD EPYC), summing to 1.8 min.", "r²SCAN single point, 3 runs (spin-polarised): from 10 s (7 atoms, 1,024 k-points) to 18 s (14 atoms, 196 k-points, light settings) on 16 vCPUs (AMD EPYC), summing to 40 s.", "r²SCAN relaxation (7 atoms, 432 k-points, spin-polarised, 6 steps): 11 s on 16 vCPUs (AMD EPYC).", "r²SCAN relaxation (7 atoms, 432 k-points, 5 steps): 15 s on 4 vCPUs (AMD EPYC).", "r²SCAN single point with band energies (7 atoms, 1,024 k-points, bands at 208 k-points, spin-polarised): 15 s on 16 vCPUs (AMD EPYC).", "Together these used 27 vCPU-minutes."]}}